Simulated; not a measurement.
{"formula": "HoMn4Al8", "space_group": "I4/mmm", "property": "relaxed structure and formation energy", "method": {"name": "r²SCAN", "program": "our DFT code", "known_error": "On magnetic metals in our tests, it missed measured formation enthalpies by 0.08 eV per atom and volumes by 2% on average. Its competing phases and elements may have used one too. Put on one zero, their energies agreed within 0.13 meV per atom in nine of ten, but about one magnetic run in fifty ended in another state."}, "notes": ["A learned potential took the relaxation's first steps, and DFT finished it. No distortion of lower symmetry was looked for, except any that an order of spins or orbitals brings, so the crystal may be unstable against one.", "The hull is built from a list of measured and predicted phases of these elements, in the same method. Most of those were relaxed by a learned potential and then loosely by DFT, which in a few left the potential's cell as it was.", "The states at the Fermi level are averaged over about 0.1 eV.", "A label such as Al1 counts that element's sites, in the structure's order.", "Our list of phases has no other structure of this formula, so none was compared.", "Ho is calculated as trivalent, with its 4f electrons held in the core, so their moment and levels are left out. Its PAW file is pslibrary's, regenerated with an added f projector that was set by agreement with VASP.", "Holding 4f in the core leaves false steps in formation energy from one lanthanide to the next. The energy above the hull mostly cancels these steps. A frozen 4f shell overstates the lanthanides' contraction. In our r²SCAN tests against measured cells, insulators' volumes were typically 2% too large with Pr or Nd and 1 to 2% too small with Dy to Tm, against 0.5% too large with Y, La or Lu.", "A non-collinear magnetic order, of which none was calculated, may be lower.", "r²SCAN can give a metal moments that are too large, or that the real one lacks, and can choose the wrong order."], "caution": "Some of these results are doubtful; see the notes after them.", "structure": {"cell": {"a": 8.874, "c": 5.08}, "sites": [["Ho", "2a", 0, 0, 0], ["Mn", "8f", 0.25, 0.25, 0.25], ["Al", "8i", 0.3417, 0, 0], ["Al", "8j", 0.2793, 0.5, 0]], "relaxed_in": "r²SCAN", "before_relaxation": {"source": "a calculated one from the Materials Project", "space_group": "I4/mmm", "cell": {"a": 8.804, "c": 5.201}, "sites": [["Ho", "2a", 0, 0, 0], ["Mn", "8f", 0.25, 0.25, 0.25], ["Al", "8i", 0.3415, 0, 0], ["Al", "8j", 0.2746, 0.5, 0]]}}, "values": {"formation_energy_eV_per_atom": -0.37, "energy_above_hull_meV_per_atom": 0, "band_gap_eV": 0.0, "states_at_fermi_level_per_eV_per_atom": 0.29, "unenhanced_sommerfeld_coefficient_mJ_per_K2_per_mol_of_atoms": 0.69, "density_g_per_cm3": 4.99, "volume_Å3_per_atom": 15.39, "magnetic_order_without_4f_moments": "antiferromagnetic", "kind_of_order_is_decided_in_this_method": true, "net_moment_without_4f_moments_μB_per_formula_unit": 0.0, "dimensions_of_bonding": 3, "is_polar": false, "nearest_neighbours_Å": {"Mn–Mn": 2.54, "Mn–Al": 2.57, "Ho–Al": 3.03}, "neighbours": {"Ho": "12 Al (4 at 3.03 and 8 at 3.21 Å) and 8 Mn at 3.38 Å", "Mn": "2 Mn at 2.54 Å, 8 Al (4 at 2.57 and 4 at 2.68 Å) and 2 Ho at 3.38 Å [icosahedron]", "Al1": "4 Mn at 2.68 Å, 9 Al (5 at 2.76 to 2.85 and 4 at 3.23 Å) and 1 Ho at 3.03 Å", "Al2": "4 Mn at 2.57 Å, 6 Al (2 at 2.76, 2 at 2.77 and 2 at 2.85 Å) and 2 Ho at 3.21 Å [distorted icosahedron]"}, "lowest_mixture_of_other_formulas": [{"formula": "Mn3Al5", "space_group": "I4/mmm", "share_of_atoms": 0.615, "formation_energy_eV_per_atom": -0.283, "structure_is_from": "Alexandria"}, {"formula": "HoAl2", "space_group": "Fd-3m", "share_of_atoms": 0.231, "formation_energy_eV_per_atom": -0.586, "structure_is_from": "the Materials Project"}, {"formula": "MnAl", "space_group": "P4/mmm", "share_of_atoms": 0.154, "formation_energy_eV_per_atom": -0.324, "structure_is_from": "the Materials Project"}], "energy_above_that_mixture_meV_per_atom": -11}, "notes_on_the_results": {"notes": ["The formation energy is relative to hcp Ho (taken without spin, though weak 5d moments would lower it by about 20 meV per atom), antiferromagnetic δ-Mn (lower in r²SCAN than its usual form) and fcc Al.", "The relaxed crystal is itself among the listed phases, one from the Materials Project, and the Materials Project or the COD lists a sample in its space group.", "Against the structure on which the magnetic orders were first compared, the lowest one's relaxation strains the crystal by up to 2.3% and shifts atoms by up to 0.04 Å."]}, "run_times": {"relaxation_and_ground_state": ["The learned potential PET-OMat, first guess at the structure, which DFT may not use (13 atoms): 6 s on 4 vCPUs (AMD EPYC).", "Our DFT code, r²SCAN single point, 3 runs (13 atoms): from 10 s (45 k-points, spin-polarised) to 18 s (256 k-points, spin-polarised, light settings) on 4 vCPUs (AMD EPYC), summing to 40 s.", "Our DFT code, r²SCAN single point, 12 runs (spin-polarised): from 9 s (13 atoms, 256 k-points, light settings) to 50 s (52 atoms, 64 k-points, light settings) on 16 vCPUs (AMD EPYC), summing to 4.2 min.", "Our DFT code, r²SCAN relaxation, 4 runs (spin-polarised): from 16 s (13 atoms, 180 k-points, 6 steps) to 23 s (26 atoms, 90 k-points, 6 steps) on 16 vCPUs (AMD EPYC), summing to 72 s.", "Our DFT code, r²SCAN single point with band energies (26 atoms, 250 k-points, bands at 77 k-points, spin-polarised): 38 s on 16 vCPUs (AMD EPYC).", "Together these used 1.7 vCPU-hours."]}}